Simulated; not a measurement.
{"formula": "LaCoP", "space_group": "P6_3/mmc", "property": "plasma frequency and Fermi velocity", "method": {"name": "r²SCAN", "program": "The DFT code and BoltzTraP2 26.3.1", "known_error": "In our tests on 28 metals, its plasma frequencies missed the measured ones by 13% in the median and were mostly too high, most of all in the magnets Fe and FeSn, at 1.7 and 2.6 times the measured."}, "notes": ["BoltzTraP2 interpolated the bands from 312 irreducible k-points. The sums over the Fermi surface are at 300 K, without spin–orbit coupling. The plasma frequency is Drude's, unscreened. All electrons are taken to have one mean free path λ, which isn't calculated. Correlations that make electrons heavier are left out.", "These are the figures of the magnetic order that is given, and can change much with that order.", "The remaining notes are on the crystal's structure and ground state.", "r²SCAN puts the magnetic metals Cr, Fe and Co too low in energy beside many of their compounds, so one that has been made can seem unstable, most of all where that element is among its competing phases.", "r²SCAN can give a metal moments that are too large, or that the real one lacks, and can choose the wrong order."], "caution": "The crystal's structure or ground state is in some doubt; see the notes after the results.", "values": {"plasma_frequency_eV": 3.0, "rms_fermi_velocity_1e5_m_per_s": 3.21, "resistivity_times_mean_free_path_1e-16_ohm_m2": 19.7, "lowest_plasma_frequency_eV": 1.43, "highest_plasma_frequency_eV": 3.53, "resistivity_times_mean_free_path_along_best_axis_1e-16_ohm_m2": 14.3, "resistivity_times_mean_free_path_along_worst_axis_1e-16_ohm_m2": 80.6}, "structure": {"cell": {"a": 3.941, "c": 8.519}, "sites": [["La", "2a", 0, 0, 0], ["Co", "2c", "1/3", "2/3", 0.25], ["P", "2d", "1/3", "2/3", 0.75]], "relaxed_in": "r²SCAN", "starting_structure": "a calculated one from the Alexandria database"}, "ground_state": {"method": "r²SCAN", "program": "dft", "energy_above_hull_meV_per_atom": 195, "magnetic_order": "antiferromagnetic", "kind_of_order_is_decided_in_this_method": false}, "notes_on_the_results": {"notes": ["The plasma frequency is 3.53 eV in the ab plane and 1.43 along c, with a root mean square of 3.00. On their own k-mesh, these sums have 0.64 states per eV and atom at the Fermi level.", "The resistivity times λ is 14.3 × 10⁻¹⁶ Ω m² in the ab plane and 80.6 along c, with a harmonic mean of 19.7.", "The remaining notes are on the crystal's structure and ground state.", "Learned potentials relaxed some other structures of this formula and put them higher, and DFT didn't calculate them, so one may still be lower.", "The magnetic order is undecided, since the lowest states are too close to rank with confidence."]}, "run_times": {"this_property": ["r²SCAN single point with band energies, 5 runs (12 atoms, 507 k-points, spin-polarised): from 18 s (bands at 48 k-points) to 74 s (bands at 320 k-points) on 16 vCPUs, summing to 3.5 min.", "BoltzTraP2, band interpolation and Boltzmann transport, 3 runs (12 atoms, 20 bands): from 5 s (48 irreducible k-points) to 8 s (312 irreducible k-points) on 4 vCPUs (AMD EPYC), summing to 19 s.", "Together these used 58 vCPU-minutes."]}}